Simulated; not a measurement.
{"formula": "HgGeS", "space_group": "Pmmn", "property": "Seebeck coefficient against doping and temperature", "of": {"carriers": "holes"}, "method": {"name": "Boltzmann equation at a constant relaxation time, on r²SCAN's bands with spin–orbit coupling and without rVV10", "program": "The DFT code and BoltzTraP2 26.3.1", "known_error": "In our tests on six undoped semimetals at 300 K, it had the wrong sign in four, and missed the measured coefficients by 9 to 177 μV/K. In later tests with the DFT code on ScAs and WSi₂, whose bands overlap by over 1 eV, it had the right signs, and missed their small coefficients by up to 7 μV/K. Our only test on a doped crystal whose bands overlap by over 0.1 eV in r²SCAN was Cu₃SbSe₄, which is really a semiconductor, and there it missed measured coefficients by up to 340 μV/K."}, "notes": ["BoltzTraP2 interpolated the bands from 606 k-points that symmetry leaves distinct, and misses further points near the edges by about 3 meV.", "Each mass is that of one parabolic band with as many holes and the same conductivity or Seebeck coefficient. Those are of the holes alone, and count the undoped crystal's own among them.", "The values without an axis are for grains of all orientations side by side.", "While one sign of carrier conducts, the coefficient depends on how the relaxation time changes with energy, and not on its length. The second set of values has scattering in proportion to the density of states, which in doped crystals missed measurements by more, nearly always falling short, and sometimes had the wrong sign. Among undoped semimetals it had the measured sign in CoSi, NbP, NbAs, TaAs and ScAs, but on r²SCAN's bands not in Fe₂VAl.", "Doping only moves the Fermi level in the static crystal's bands, which is crude at 10²¹ per cm³. Phonon drag and polarons are left out, and whether the crystal can be so doped or so heated isn't calculated."], "caution": "Some of these results are doubtful; see the notes after them.", "structure": {"origin_choice": 2, "cell": {"a": 3.516, "b": 5.369, "c": 7.551}, "sites": [["Hg", "2a", 0.25, 0.25, 0.0412], ["Ge", "2b", 0.25, 0.75, 0.6125], ["S", "2a", 0.25, 0.25, 0.6069]], "relaxed_in": "r²SCAN+rVV10", "starting_structure": "a calculated one from the Alexandria database"}, "values": {"net_doping_per_cm3": [1e+18, 1e+19, 1e+20, 1e+21], "seebeck_coefficient_microvolt_per_K": {"300 K": [-7, -7, 1, 20], "600 K": [-14, -12, 3, 38], "900 K": [-23, -21, -3, 52]}, "seebeck_coefficient_with_scattering_by_density_of_states_microvolt_per_K": {"300 K": [-19, -18, -10, 10], "600 K": [-20, -19, -11, 17], "900 K": [-12, -12, -6, 21]}, "seebeck_coefficient_by_axis_microvolt_per_K": {"a": {"300 K": [-15, -14, -8, 16], "600 K": [-29, -28, -17, 29], "900 K": [-47, -46, -32, 37]}, "b": {"300 K": [-2, -1, 9, 23], "600 K": [3, 4, 22, 43], "900 K": [9, 10, 29, 57]}, "c": {"300 K": [-2, -1, 6, 19], "600 K": [-7, -6, 10, 40], "900 K": [-22, -20, 1, 59]}}, "conductivity_over_relaxation_time_1e18_per_ohm_m_s": {"300 K": [29, 29, 28, 70], "600 K": [32, 32, 31, 69], "900 K": [37, 37, 36, 67]}, "conductivity_over_relaxation_time_by_axis_1e18_per_ohm_m_s": {"a": {"300 K": [38, 38, 36, 60], "600 K": [41, 41, 39, 59], "900 K": [47, 47, 44, 58]}, "b": {"300 K": [27, 27, 27, 95], "600 K": [30, 30, 31, 92], "900 K": [35, 35, 36, 89]}, "c": {"300 K": [22, 22, 22, 55], "600 K": [24, 24, 24, 55], "900 K": [28, 28, 28, 55]}}, "undoped_seebeck_coefficient_microvolt_per_K": {"300 K": -8, "600 K": -14, "900 K": -23}, "undoped_seebeck_coefficient_with_scattering_by_density_of_states_microvolt_per_K": {"300 K": -19, "600 K": -20, "900 K": -12}, "undoped_seebeck_coefficient_by_axis_microvolt_per_K": {"a": {"300 K": -15, "600 K": -30, "900 K": -47}, "b": {"300 K": -2, "600 K": 3, "900 K": 8}, "c": {"300 K": -2, "600 K": -7, "900 K": -23}}, "undoped_conductivity_over_relaxation_time_1e18_per_ohm_m_s": {"300 K": 29, "600 K": 32, "900 K": 37}, "undoped_conductivity_over_relaxation_time_by_axis_1e18_per_ohm_m_s": {"a": {"300 K": 38, "600 K": 41, "900 K": 47}, "b": {"300 K": 27, "600 K": 30, "900 K": 35}, "c": {"300 K": 22, "600 K": 24, "900 K": 28}}, "undoped_carriers_of_each_sign_per_cm3": {"300 K": 1.4e+20, "600 K": 1.6e+20, "900 K": 1.9e+20}, "fermi_level_below_the_valence_band_top_eV": {"300 K": [0.21, 0.21, 0.25, 0.55], "600 K": [0.21, 0.21, 0.25, 0.54], "900 K": [0.21, 0.21, 0.24, 0.53]}, "conductivity_mass_in_electron_masses": {"300 K": [0.31, 0.31, 0.33, 0.4], "600 K": [0.32, 0.33, 0.33, 0.41], "900 K": [0.34, 0.34, 0.35, 0.43]}, "seebeck_mass_in_electron_masses": {"300 K": [0.53, 0.53, 0.58, 0.67], "600 K": [0.57, 0.57, 0.61, 0.66], "900 K": [0.61, 0.61, 0.63, 0.65]}, "highest_power_factor_over_relaxation_time_1e10_W_per_m_K2_s": {"300 K": 4.0, "600 K": 12, "900 K": 18}, "doping_at_that_power_factor_per_cm3": {"300 K": 6e+20, "600 K": 7e+20, "900 K": 9e+20}, "seebeck_coefficient_at_that_power_factor_microvolt_per_K": {"300 K": 29, "600 K": 46, "900 K": 54}, "overlap_of_these_bands_eV": 0.38}, "ground_state": {"method": "r²SCAN+rVV10", "program": "dft", "energy_above_hull_meV_per_atom": 83, "magnetic_order": "none"}, "notes_on_the_results": {"notes": ["The undoped crystal's own electrons and holes change the coefficient by 10 μV/K or more up to 10²⁰ per cm³ at 300 K, up to 10²⁰ at 600 K and up to 10²⁰ at 900 K, and the second set's often at heavier doping and lower temperature too. Those values, of which some even have their sign reversed, hang on the overlap, and on giving electrons and holes the same relaxation time. r²SCAN can close a real gap. HSE06 gives these bands no gap.", "The bands have an overlap of 0.38 eV, against an overlap of 0.30 eV without spin–orbit coupling. A narrow gap or an overlap can change much with the method, and these results with it.", "Within 0.3 eV of their top, the valence bands have maxima at a point near k = (0.19, 0, 0) (2 valleys). Here k is in the reciprocal axes of the conventional cell. Valleys with a barrier of under 15 meV between them count as one.", "If the real crystal has a gap, even HSE06 may leave it too narrow or closed, since the structure was relaxed without one, which can move the bonds that set it.", "The undoped values hang on the overlap, and the coefficient above all on the assumption that electrons and holes have the same relaxation time.", "The highest power factor is sought among the dopings of 10¹⁷ to 10²¹ per cm³ that give the coefficient the carriers' own sign, and leave the Fermi level within 0.5 eV of the overlap. At 300, 600 and 900 K its coefficient is under 100 μV/K in size, so the carriers' own conduction of heat would leave a poor thermoelectric.", "The remaining notes are on the crystal's structure and ground state.", "The crystal's relaxation began in space group P2_1/m with 6 atoms in the primitive cell, and ended within 0.03 Å of the higher symmetry of space group Pmmn."]}, "run_times": {"this_property": ["r²SCAN single point, 2 runs (6 atoms): 5 s (60 k-points) and 17 s (616 k-points) on 4 vCPUs (AMD EPYC).", "r²SCAN single point with band energies, 2 runs (6 atoms, 320 k-points): 11 s (bands at 421 k-points) and 21 s (bands at 1,436 k-points) on 16 vCPUs (AMD EPYC).", "r²SCAN single point with band energies (6 atoms, 320 k-points, bands at 29 k-points): 12 s on 4 vCPUs (AMD EPYC).", "r²SCAN+SOC single point with band energies, 3 runs (6 atoms, 360 k-points): from 19 s (bands at 84 k-points) to 35 s (bands at 304 k-points) on 16 vCPUs (AMD EPYC), summing to 82 s.", "BoltzTraP2, band interpolation and Boltzmann transport (6 atoms, 6 bands, 606 irreducible k-points): 6 s on 4 vCPUs (AMD EPYC).", "BoltzTraP2, band interpolation and search for valleys (6 atoms, 6 bands, 606 irreducible k-points): 5 s on 4 vCPUs (AMD EPYC).", "Together these used 33 vCPU-minutes."]}}